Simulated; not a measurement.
{"material": "amorphous Zn₇₀Ga₃₀ oxide", "family": "amorphous oxide semiconductors", "design": {"base": "Zn", "second": "Ga", "second_percent": 30, "third": null, "third_percent": 0, "fourth": null, "fourth_percent": 0}, "nominal_atomic_percent": {"Ga": 13.95, "O": 53.49, "Zn": 32.56}, "method": "The learned potential PET-MAD-S 1.6 cooled 6 melts of about 100 atoms (starting temperature 2700 to 3100 K) at 59 to 69 K/ps, with its pressure corrected to DFT's, to 45% of their starting temperature, and then to 300 K in a few ps. r²SCAN+rVV10 then relaxed each glass's atoms and volume at 0 K. Springs kept the hot anions from pairing. So fast a quench leaves more disorder than a real glass has, and the composition may really crystallise or unmix. VASP then calculated the cells in r²SCAN+rVV10 at one k-point, without spin. A cell counts as relaxed if no force is over 0.15 eV/Å. A learned potential proposes how the ions follow a strain or a field, and directions in which it slides are pinned. That can leave one cell's modulus a fifth too high. The moduli are Voigt's averages, an upper bound. Neighbours are counted within 1.32 times the cation's usual distance to its three nearest anions, and their means are over the cations. The mean bond length averages each kind of bond's median. The formation energy is from the elements' crystals and molecules, whose runs had their own cutoff and k-meshes, with no correction. The electrons' responses are plain r²SCAN's. ε∞ is from our DFT code, by perturbation theory on a 3×3×3 mesh, with the cells as VASP had relaxed them. The ions' part of κ is VASP's, with Born charges from a finite field at one k-point. The spectrum is VASP's, of independent electrons on a 3×3×3 mesh, with the empty bands raised by HSE06's shift. Tauc's line is fitted where α is 30,000 to 200,000 per cm, and no gap is given where it ends well below the cells' lowest transitions. The index is at 633 nm, from our DFT code's ε∞, with that spectrum's dispersion.", "check_against_measurements": {"summary": "Against measurements on dense films and bulk glasses of oxides and oxynitrides, this method's mean error, and its root-mean-square error in a change, were: density 1% low and 5% (45 cases); Young's modulus 18% low and 21% (29 cases); index 1% high and 3% (34 cases); dielectric constant κ 3% low and 37% (76 cases); Tauc gap 13% low and 23% (31 cases, and 1 with no value). Over amorphous materials of all sorts, they were 1% high and 2% for 50 bond lengths, and 1% high and 13% for 53 coordination numbers. No formation energy or thermal conductivity was compared. Those cases had ε∞ from VASP's finite field at one k-point, so the index and κ with our DFT code's ε∞ haven't been compared with measurements.", "properties": {"density": {"bar": "met", "least_change_taken_as_resolved": "12%"}, "Young's modulus": {"bar": "missed, with an error in a change of 21% (23% among films), against a bar of 11% and 64% for predicting no change", "least_change_taken_as_resolved": "26%"}, "refractive index": {"bar": "missed, with an error in a change of 4.1% among films, against a bar of 3.5% and 19% for predicting no change", "least_change_taken_as_resolved": "7%"}, "dielectric constant κ": {"bar": "missed, with an error in a change of 37% (45% among films), against a bar of 15% and 90% for predicting no change", "least_change_taken_as_resolved": "57%"}, "mean bond length": {"bar": "missed, with an error in a change of 2.7% among films, against a bar of 2% and 22% for predicting no change", "least_change_taken_as_resolved": "4%"}, "mean coordination number": {"bar": "missed, with an error in a change of 13% (15% among films), against a bar of 10% and 69% for predicting no change", "least_change_taken_as_resolved": "17%"}}}, "density_g_per_cm3": {"mean": 5.394, "standard_error": 0.022, "cells": 6}, "youngs_modulus_gpa": {"mean": 93.869, "standard_error": 1.588, "cells": 6}, "refractive_index": {"mean": 2.033, "standard_error": 0.003, "cells": 4}, "static_dielectric_constant": {"mean": 12.446, "standard_error": 0.517, "cells": 4}, "mean_coordination": {"mean": 4.218, "standard_error": 0.038, "cells": 6}, "mean_bond_length_angstrom": {"mean": 1.948, "standard_error": 0.005, "cells": 6}, "formation_energy_ev_per_atom": {"mean": -1.706, "standard_error": 0.003, "cells": 6}, "reuss_lower_bound_on_youngs_modulus_gpa": 87.707, "neighbours": {"Ga": {"O": {"number": 4.298, "median_distance_angstrom": 1.866}}, "O": {"Ga": {"number": 1.121, "median_distance_angstrom": 1.866}, "Zn": {"number": 2.547, "median_distance_angstrom": 1.985}}, "Zn": {"O": {"number": 4.184, "median_distance_angstrom": 1.985}}}, "notes_on_the_results": {"remarks": ["HSE06's highest filled and lowest empty levels at Γ, which may be a defect's, lie 2.66, 2.88, 2.77, 2.73 eV apart in the cells. It puts the six levels on each side of the gap 1.30 eV further apart, on average, than r²SCAN does.", "No Tauc gap is given, since the fitted line ends below the cells' lowest transitions.", "The cells' own indices are 2.038, 2.027, 2.029, 2.039, and those cells' mean density is 5.420 g/cm³."]}, "run_times": ["r²SCAN response to a field in our DFT code, 4 runs (99 to 101 atoms): 24 to 27 s each on one H100."]}